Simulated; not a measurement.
{"formula": "Fe2HfSnO6", "space_group": "P1", "property": "effective masses", "method": {"name": "r²SCAN+U without spin–orbit coupling or phonons, as the bare bands' conductivity masses, averaged over each edge's carriers at 300 K", "program": "The DFT code and BoltzTraP2 26.3.1"}, "notes": ["A carrier's mass is the harmonic mean over directions.", "The distance to the next band is the least at one k-point, among the states within 0.1 eV of the edge.", "A density-of-states mass is that of one band with both spins which would hold as many carriers.", "The moments are held in their order, which a real crystal may have lost at 300 K. Another order, even of nearly the same energy, can halve or double a heavy mass.", "Values are capped at 50 mₑ. A heavier mass is only rough, and the interpolation's noise can make it far too light.", "These masses can depend strongly on the U, and with the same U two codes differed by a quarter in one of our tests. Real carriers in such a crystal may hop as small polarons, which are left out.", "Coordinates of k are in the reciprocal axes of the conventional cell.", "The remaining notes are on the crystal's structure and ground state.", "In our tests on oxides, the gap in r²SCAN with a U missed measured ones by 0.5 eV on average, and was about as often too wide as too narrow.", "r²SCAN+U can choose the wrong magnetic order, or give one to a crystal that really has none."], "caution": "Some of these results are doubtful; see the notes after them.", "values": {"electron_mass_mₑ": 0.4, "electron_masses_by_direction_mₑ": {"at 24° from [1−11]": 0.38, "at 11° from b": 0.39, "at 18° from the normal to the ab plane": 0.45}, "electron_density_of_states_mass_mₑ": 0.25, "effective_density_of_conduction_states_at_300_K_per_cm3": 3.2e+18, "conduction_bottom_at": "Γ", "distance_to_the_next_conduction_band_of_its_spin_eV": 1.23, "distance_to_the_conduction_bottom_of_the_other_spin_eV": 0.08, "hole_mass_mₑ": 19, "hole_masses_by_direction_mₑ": {"at 9° from [1−1−1]": 14, "at 16° from [1−11]": 16, "at 21° from [11−1]": "over 50"}, "hole_density_of_states_mass_mₑ": 14, "effective_density_of_valence_states_at_300_K_per_cm3": 1.3e+21, "valence_top_at": "near k = (0.34, −0.21, 0.11)", "distance_to_the_next_valence_band_of_its_spin_eV": 1.13, "distance_to_the_valence_top_of_the_other_spin_eV": 0.03}, "structure": {"cell": {"a": 5.285, "b": 5.34, "c": 5.64, "alpha": 61.88, "beta": 62.25, "gamma": 60.59}, "sites": [["Fe", "1a", 0, 0, 0], ["Fe", "1a", 0.4991, 0.5002, 0.5089], ["Hf", "1a", 0.2154, 0.2005, 0.3702], ["Sn", "1a", 0.7098, 0.7017, 0.8765], ["O", "1a", 0.0895, 0.8137, 0.6639], ["O", "1a", 0.3274, 0.5838, 0.1792], ["O", "1a", 0.4103, 0.0816, 0.6842], ["O", "1a", 0.6028, 0.9247, 0.1608], ["O", "1a", 0.8142, 0.4233, 0.6647], ["O", "1a", 0.9273, 0.3187, 0.1628]], "relaxed_in": "r²SCAN+U (U = 2.5 eV on Fe)", "starting_structure": "a calculated one from the Alexandria database"}, "ground_state": {"method": "r²SCAN+U", "program": "dft", "energy_above_hull_meV_per_atom": 35, "magnetic_order": "ferrimagnetic"}, "notes_on_the_results": {"notes": ["Holes, whose edge lies at a point near k = (0.34, −0.21, 0.11): 13.6 mₑ at 9° from [1−1−1], 15.5 at 16° from [1−11] and 55 at 21° from [11−1], with a harmonic mean of 19.2. Their density-of-states mass, that of one band with both spins which would hold as many carriers as all their valleys do, is 13.8 mₑ. At the edge's own wavevector, the next band of its spin lies 1.52 eV lower. Among the states within 0.1 eV of the edge, that vertical distance falls to about 1.13 eV. The other spin's edge lies about 0.03 eV lower.", "The remaining notes are on the crystal's structure and ground state.", "The lowest calculated mixture of competing phases rests on the fitted energy of Fe, with which that metal's compounds are usually off by 0.1 eV for each of its atoms, and seldom by over 0.3. Alloys and other metal-rich compounds of Fe are left out in r²SCAN+U, and one of them might lower the mixture.", "Its opposed Fe moments are equal, as in an antiferromagnet, and it counts as ferrimagnetic only because no symmetry relates their sites."], "on_the_method": {"known_error": "We have no test on magnets or on bands as narrow as its holes', whose masses depend strongly on the functional and the U, and whose real carriers often hop as small polarons."}}, "run_times": {"this_property": ["r²SCAN+U single point with band energies, 6 runs (10 atoms, 7×7×7 k-mesh, spin-polarised): from 24 s (bands at 1 k-point) to 55 s (bands at 274 k-points) on 16 vCPUs (AMD EPYC), summing to 4.0 min.", "BoltzTraP2, band interpolation and Boltzmann transport (10 atoms, 4 bands, 716 irreducible k-points): 16 s on 4 vCPUs (Intel Xeon).", "Together these used 65 vCPU-minutes."]}}